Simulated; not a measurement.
{"step": "Ni(CH2CHCH2)* → Ni* + CH2CHCH2*", "face": "NiSi(111)", "about": "Part of a network of reactions for the thermal atomic layer deposition of NiSi on itself. The slab was cut from the crystal at rev-vdW-DF2's lattice (a = 5.156, b = 3.364, c = 5.600 Å), and is 8.2 Å thick, with its lowest 57% of atoms held and Ni and Si outermost. In rev-vdW-DF2 it had the lowest surface energy, by only 1 to 3%, of 39 endings of 9 low-index faces that aren't polar, each in its smallest cell, at chemical potentials midway between those of the film's equilibria with its two neighbouring solids. In rev-vdW-DF2's tests of this slab with Cl, CO and an adatom, a finer k-mesh than the energies' moved an energy of adsorption by up to 0.01 eV (0.8%), a wider cell (where the site was the same) by 0.009 eV (0.7%), and more held layers by 0.03 eV (2.3%), where the percentages are of those energies' mean size.", "method": "Plane-wave PAW DFT in our DFT code. rev-vdW-DF2 made the structures and vibrations, from starts that learned potentials proposed, and r²SCAN+rVV10, optB88-vdW and RPBE are single points on those structures. optB88-vdW is close kin to rev-vdW-DF2, so their agreement shows little, and RPBE has no dispersion, so it binds large fragments too weakly. A star marks what is adsorbed. Each fragment is alone in its cell on a clean face, where a film that grows is crowded and rough. Energies are electronic, with no zero-point energy unless they say so. The slab is Ni42Si48, with its lowest 51 atoms held, in a cell of 1.16 nm² by 25 Å, with a dipole correction. Its k-mesh is 2×2 shifted for structures and 3×3 shifted for energies, which are extrapolated from a Gaussian smearing of 0.2 eV. Each energy had a search for lower electronic states. rev-vdW-DF2's also tested for a magnet, and the other methods have spin only where it found one. Wavenumbers are with the slab held still, so by the reduced mass the stretch of a bond to one of its atoms is too low, by up to about half where that atom is much the lighter. Reactants and products are each at their lowest found, and apart, from runs that aren't among those timed here. Atoms count as bonded within 1.22 times the sum of their covalent radii plus 0.1 Å, and hollows of different stacking aren't told apart.", "search": "The learned potential PET-MAD began 32 scans, and refined the lowest, which it also tried at 24 other places. Another learned potential climbed from 32 copies of the lowest tops. DFT tried 4 of the lowest paths, and a lower one may exist. Moves between sites and conformers are taken to be faster than the step. One calculator jumped between all these structures, which is the likely cause of any warning on its trajectory's energy.", "known_errors": ["Against 15 barriers of small molecules on Ru, Rh, Ir and NiAl, derived from measurements (three are those of functionals that match molecular beams, one of them RPBE), the mean absolute error was 0.41 eV (46% of the mean size) in rev-vdW-DF2, 0.50 (55%) in r²SCAN+rVV10, 0.35 (39%) in optB88-vdW and 0.16 (18%) in RPBE. On average rev-vdW-DF2 put the 7 from the gas 0.56 eV (77%) too low, the 5 splittings on the surface 0.29 eV (31%) too low and the 3 recombinations 0.28 eV (22%) too high. In rev-vdW-DF2, 29 differences between them of over 0.2 eV (0.87 on average) were 58% off, and 86% had the right sign. So rev-vdW-DF2 missed our pass mark (0.2 eV and 25%, with differences under 50% off and 85% right in sign). RPBE met it. Trends between faces are barely tested. No measured case had a halogen, a precursor or a large ligand, or was on Mo or a silicide.", "In all 26 whole reactions that were checked against tabulated enthalpies (of metal halides, carbonyls and RuO₄), all four methods put the way from the gaseous precursor to the film too far uphill, by a mean 1.6 to 1.9 eV a molecule (47% to 57% of the mean size). Their spread doesn't show this error, and how it's shared among the steps is unknown.", "A random 162 steps were searched again on PET-MAD alone, about three times as hard and from another seed. In rev-vdW-DF2 its top was over 0.1 eV lower (about 14% of a typical barrier) in 24, and that much higher in 11. Only 10 of the lower ones were converged saddles that lead to the products, and those were at most 0.5 eV lower.", "As a test of the program alone, VASP made r²SCAN+rVV10 single points on the same structures for 1099 steps of smaller fragments without spin. Its barriers differed from our DFT code's by a mean 0.004 eV (0.6% of their mean size), and by at most 0.03."], "outcome": "The top is a saddle that was converged on DFT's forces, with a negative curvature along its mode. DFT relaxations from its two sides gave the structures before and after it. Those could stop at 0.05 eV/Å, so either may be a shelf and no true minimum.", "top_above_the_reactants_eV": {"rev-vdW-DF2": 0.9, "r²SCAN+rVV10": 0.92, "optB88-vdW": 0.96, "RPBE": 1.05, "range": "0.15 eV, 16% of their mean size (0.06 eV without RPBE)"}, "reaction_energy_eV": {"rev-vdW-DF2": -0.61, "r²SCAN+rVV10": -0.73, "optB88-vdW": -0.56, "RPBE": -0.5, "range": "0.23 eV, 38% of their mean size (0.17 eV without RPBE)", "signs": "agree"}, "rates": {"about": "By transition-state theory, at kT/h over the highest in free energy of the top and the two sides, with no tunnelling, diffusion or count of equivalent paths. Where two fragments meet, a constant is per site, and is to be multiplied by both coverages. The adsorbate's atoms vibrate harmonically on a rigid slab, with imaginary modes and those under 50 cm⁻¹ raised to that, which understates the entropy of what is loosely bound.", "°C": [200, 300, 400], "forward": {"rev-vdW-DF2_zero_point_change_to_the_top_eV": 0.0, "rev-vdW-DF2_prefactor_over_the_top_at_300_°C_per_s": "2.1e+12", "log10_rate_constant_per_s": {"rev-vdW-DF2": [2.8, 4.4, 5.6], "r²SCAN+rVV10": [2.5, 4.3, 5.5], "optB88-vdW": [2.1, 3.9, 5.2], "RPBE": [1.2, 3.1, 4.5], "range": [1.6, 1.3, 1.1], "range_without_RPBE": [0.7, 0.5, 0.4]}}, "backward": {"rev-vdW-DF2_zero_point_change_to_the_top_eV": -0.02, "rev-vdW-DF2_prefactor_over_the_top_at_300_°C_per_s": "2.3e+13", "log10_rate_constant_per_s": {"rev-vdW-DF2": [-2.6, 0.3, 2.3], "r²SCAN+rVV10": [-4.0, -0.9, 1.2], "optB88-vdW": [-2.7, 0.2, 2.2], "RPBE": [-3.0, -0.1, 2.0], "range": [1.4, 1.2, 1.1], "range_without_RPBE": [1.4, 1.2, 1.1]}}}, "in_rev-vdW-DF2": {"apart": {"Ni(CH2CHCH2)*": "Ni to 1 Ni and 3 Si; C to 1 Si", "Ni*": "Ni to 3 Ni and 3 Si", "CH2CHCH2*": "C to 1 Si (×3)"}, "along_the_path": {"before": {"eV_against_the_top_on_the_structures_mesh": -0.92, "parting_Ni1–C5_Å": 2.2, "bonded": "Ni to 2 Ni and 3 Si; C to 1 Si"}, "top": {"eV_against_the_top_on_the_structures_mesh": 0.0, "parting_Ni1–C5_Å": 3.09, "bonded": "Ni to 3 Ni and 4 Si; C to 1 Si (×2)"}, "after": {"eV_against_the_top_on_the_structures_mesh": -0.4, "parting_Ni1–C5_Å": 3.73, "bonded": "Ni to 5 Ni and 4 Si; C to 1 Si (×2)"}}, "at_the_top": {"bonds_to_the_slab_Å": {"Ni1–Si(s)": [2.16, 2.21, 2.41, 2.85], "Ni1–Ni(s)": [2.3, 2.42, 2.43], "C2–Si(s)": [2.09], "C7–Si(s)": [2.05]}, "own_bonds_Å": {"C2–H3": 1.1, "C2–H4": 1.1, "C2–C5": 1.43, "C5–H6": 1.09, "C5–C7": 1.43, "C7–H8": 1.1, "C7–H9": 1.1}, "bader_charge_e": -1.11, "bader_charges_e": {"Ni1": -0.44, "C2": -0.42, "H3": 0.04, "H4": 0.04, "C5": -0.03, "H6": 0.06, "C7": -0.45, "H8": 0.04, "H9": 0.05}, "work_function_eV": {"clean": 4.92, "with_it": 4.36}, "d_band_centre_of_the_bonded_atoms_when_clean_eV": -2.14, "largest_move_of_a_slab_atom_Å": 0.44, "wavenumbers_cm-1": "22 109 133 138 242 267 295 320 400 430 743 748 861 902 947 988 991 1195 1201 1362 1423 1450 2980 2986 3039 3060 3066", "structure_Å": "Ni1 0.00 0.00 -0.38; C2 2.09 2.39 1.95; H3 1.47 3.25 2.23; H4 3.11 2.46 2.36; C5 1.46 1.12 2.10; H6 0.37 1.08 2.10; C7 2.16 -0.13 2.08; H8 3.20 -0.11 2.44; H9 1.59 -0.98 2.47; Si(s) 0.43 -0.12 -3.20; Ni(s) 1.13 -1.71 -1.69; Ni(s) 1.65 1.11 -1.53; Si(s) -0.34 2.17 -0.63; Si(s) -1.01 -1.88 -0.02; Ni(s) -2.40 0.21 -0.21; Si(s) 2.31 -0.54 0.08; Si(s) 2.53 2.65 -0.07"}}, "doubts": ["Some of these results are doubtful; see the notes after them."], "notes_on_the_results": {"doubts": ["On a rigid slab the saddle has no imaginary mode, so its lowest one is left out of the rates."]}, "run_times": ["a search for a fragment's poses with the learned potential PET-MAD (99 atoms): 912 s on 16 vCPUs (AMD EPYC).", "a search for a step's saddles with the learned potential PET-MAD (99 atoms): 1,365 s on 16 vCPUs (AMD EPYC).", "rev-vdW-DF2 search for a saddle and its ends in our DFT code, with the learned potential PET-MAD choosing the steps, 2 runs (99 atoms): 745 to 1,514 s each on 16 vCPUs (AMD EPYC).", "rev-vdW-DF2 relaxation of a slab in our DFT code (90 atoms): 40 s on 16 vCPUs (AMD EPYC).", "rev-vdW-DF2 single point on a slab in our DFT code, with a search for lower electronic states, 3 runs (90 to 99 atoms): 27 to 565 s each on 16 vCPUs (AMD EPYC, Intel Xeon).", "r²SCAN+rVV10 single point on a slab in our DFT code, with a search for lower electronic states, 2 runs (90 to 99 atoms): 126 to 203 s each on 16 vCPUs (AMD EPYC).", "optB88-vdW single point on a slab in our DFT code, with a search for lower electronic states, 2 runs (90 to 99 atoms): 44 to 90 s each on 16 vCPUs (AMD EPYC).", "RPBE single point on a slab in our DFT code, with a search for lower electronic states, 2 runs (90 to 99 atoms): 29 to 59 s each on 16 vCPUs (AMD EPYC).", "searches for saddles and their ends with a learned potential, and not DFT (99 atoms): 21 s on one shared H100.", "rev-vdW-DF2 force constants of an adsorbate by finite differences in our DFT code, 2 runs (99 atoms): 519 to 1,126 s each on 16 vCPUs (AMD EPYC, Intel Xeon)."]}